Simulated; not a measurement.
{"formula": "BaPdTeO6", "space_group": "P312", "property": "point defect", "of": {"defect": "Ba on Pd's site"}, "method": {"name": "HSE06 supercell at one k-point, with the atoms held where r²SCAN left them after a search in PBEsol, and corrected for its size", "program": "VASP 6.6.1, with our DFT code for the band gap and the permittivities, and pydefect 0.10.1 for the correction", "known_error": "This sort of defect wasn't checked systematically, but donors' levels deeper than 0.1 eV were 0.3 eV from measured ones on average, and anion vacancies' 0.5 eV; it binds localised holes less deeply than our study in r²SCAN, by up to 2 eV in the widest gaps."}, "notes": ["Charges from 0 to −2 were calculated, in a supercell of 72 atoms whose images lie 10.4 Å apart. There, at one mean-value k-point, away from Γ, VASP relaxed ten defect structures with PBEsol, and then, with r²SCAN, the best at each charge that the defect held. A relaxation stops, often at its first step in the second functional, once it is predicted to gain under 4 meV more in the first or 8 meV in the second, and that gain is counted. One that runs out of steps may have up to 50 meV left. The size correction (after Kumagai and Oba) uses a static permittivity of 7.7 to 11.4 by axis.", "Only the nearest neighbours are listed, so longer bonds may be left out.", "In such a compound of Pd, HSE06's gap may be too wide as well as too narrow, and the levels' depths err with it.", "The remaining notes are on the crystal's structure and ground state.", "In our tests on compounds of Rh, Ir, Pd, Pt or Au with oxygen or a halogen, the gap in r²SCAN was typically 30 to 50% narrower than HSE06's, which may itself be too wide."], "caution": "Some of these results are doubtful; see the notes after them.", "values": {"host_band_gap_eV": 3.32, "stable_charges": [0, -1, -2], "further_charges_may_be_stable": true, "transition_levels": [{"charges": "0/-1", "above_valence_band_eV": null, "below_conduction_band_eV": null}, {"charges": "-1/-2", "above_valence_band_eV": 1.56, "below_conduction_band_eV": 1.76}]}, "structure": {"cell": {"a": 5.22, "c": 5.841}, "sites": [["Ba", "1a", 0, 0, 0], ["Pd", "1d", "1/3", "2/3", 0.5], ["Te", "1f", "2/3", "1/3", 0.5], ["O", "6l", 0.3798, 0.0095, 0.6873]], "relaxed_in": "r²SCAN", "starting_structure": "a calculated one from the Alexandria database"}, "ground_state": {"method": "r²SCAN", "program": "our DFT code", "energy_above_hull_meV_per_atom": 0, "magnetic_order": "none"}, "notes_on_the_results": {"notes": ["VASP then ran HSE06 on two of the defect's structures and on the perfect cell, with the atoms held. Those are the states that were stable in r²SCAN or might become so, and the hybrid hasn't tested any other charge. The valence-band top is the perfect cell's highest level, moved by r²SCAN's step from its k-point to the true top, and the gap of 3.3 eV is HSE06's by our DFT code. These values leave out spin–orbit coupling, which narrows the ground state's gap by 0.05 eV.", "As the Fermi level rises through the gap, the defect's charge goes from 0 to −1, then −2. (0/−1) isn't settled: at a charge of 0, a further hole may well be held like the one before it, but this method can't show by how much. (−1/−2) lies 1.56 eV above the valence-band top and 1.76 eV below the conduction-band bottom. It isn't known whether the defect can turn positive.", "Counting from the valence-band top, the study from r²SCAN's energies, in the same gap, has (0/−1) not settled; (−1/−2) at 1.72 eV. That study's energy at a charge of −1 isn't plain r²SCAN's, whose self-interaction tends to spread a carrier. The trapped hole's energy is taken from its orbital, as calculated in the same structure without that carrier.", "At a charge of −2, it has 6 O at 2.48 to 2.67 Å, where Pd had 6 O at 2.01 Å, and lies 0.8 Å off the site, and 6 O atoms have moved 0.7 to 0.8 Å off their sites. At a charge of −1, with one unpaired electron and 81% of the atoms' spin on two O, it has 6 O at 2.48 to 2.67 Å, where Pd had 6 O at 2.01 Å, and lies 0.9 Å off the site, and 3 O atoms have moved 0.8 to 0.9 Å away from the defect's site.", "At a charge of −1, HSE06 leaves a force of 0.7 eV/Å, net of any in the perfect cell, on an atom, so that state might gain up to some tenths of an eV by relaxing. With self-interaction taken out, the study in r²SCAN traps a hole 1.72 eV from the valence-band top, at a charge of −1. Methods can differ by half an eV or more on such a carrier, even on one structure."]}, "run_times": {"this_property": ["Our DFT code, r²SCAN single point (9 atoms, 81 k-points): 12 s on 4 vCPUs (Intel Xeon).", "Our DFT code, HSE06 single point with band energies (9 atoms, 81 k-points, bands at 1 k-point): 19 s on 16 vCPUs (AMD EPYC).", "Our DFT code, r²SCAN single point with band energies (9 atoms, 180 k-points, bands at 4 k-points): 16 s on 4 vCPUs (Intel Xeon).", "Our DFT code, r²SCAN DFPT Γ-point phonons, permittivity and Born charges with their ground state (9 atoms, 5×5×5 k-mesh, further k-points of its own for the field's response): 25 s on 16 vCPUs (AMD EPYC).", "pydefect, finite-size charge corrections, 17 runs: 2 to 4 s each on 4 vCPUs, summing to 38 s.", "Its runs, timed or not, include those on the perfect crystal, and the semilocal search for the defect's structures."]}}